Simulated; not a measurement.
{"title": "Selective deposition: HfCl₄ [hafnium tetrachloride] on a layer of the inhibitor SiMe₃(NMe₂) [(dimethylamino)trimethylsilane] on amorphous Al₂O₃ with 7.2 OH per nm²", "layer": {"each_molecule_binds_by": "SiMe₃(NMe₂) + H* → SiC₃H₉* + C₂H₇N", "molecules_in_the_full_cell": 3, "molecules_per_nm2": 2.7, "note": "The layer is taken as given here, whether or not it would form and last at a process's temperature."}, "notation": "A star marks what is bound to the surface, and an inhibitor's group is written as its formula in square brackets.", "series": [{"series": "Selective deposition: HfCl₄ [hafnium tetrachloride] on a layer of SiMe₃(NMe₂) [(dimethylamino)trimethylsilane] on each surface", "what_changes": "the surface"}, {"series": "Selective deposition: each precursor on a layer of SiMe₃(NMe₂) [(dimethylamino)trimethylsilane] on amorphous Al₂O₃ with 7.2 OH per nm²", "what_changes": "the precursor"}, {"series": "Selective deposition: HfCl₄ [hafnium tetrachloride] on a layer of each inhibitor on amorphous Al₂O₃ with 7.2 OH per nm²", "what_changes": "the inhibitor"}], "method": {"slab": "The slab was cut from a glass that the learned potential PET-MAD-S 1.6 quenched from the melt, and that r²SCAN+rVV10 relaxed to zero stress. Its lower part is held, and carries three split water molecules. That potential placed the water, and annealed the slab, and r²SCAN+rVV10 then chose among several forms. Learned potentials proposed the layer's packing. For this record DFT relaxed all but the 52 held atoms of the slab's 147 (Al₃₆Si₃C₉H₃₈O₆₁), in a periodic cell of 10.36 by 10.70 Å at 90° (1.11 nm²) that is 27.5 Å high. Those atoms and that height are the full layer's.", "dft": "Plane-wave PAW DFT in our DFT code, with a cutoff of 540 eV (around which the plane waves fade out), the Γ point alone, Gaussian smearing of 0.01 eV and a dipole correction. Each gas is one molecule in a box, at the same cutoff. Structures were converged on r²SCAN+rVV10's own forces, to 0.05 eV/Å, or at worst 0.1, unless a doubt says otherwise, by our optimiser, in which a learned potential only chooses the next point. Each energy is then a single point with a search for lower electronic states, magnetic ones included. The values in HSE06-D3(BJ), optB88-vdW, rev-vdW-DF2 and ωB97M-V are such single points on r²SCAN+rVV10's structures, and not those methods' own minima or saddles. VASP 6.6.1 repeated r²SCAN+rVV10's single points, with its own PAW datasets and a cutoff of 600 eV.", "search": "The structures were proposed by the potential PET-MAD (PET-MAD-S 1.6, learned from r²SCAN without spin), with D3(BJ) added. For binding, the whole precursor was dropped on the layer from up to 32 starts, and the lowest were briefly annealed with the layer. A reaction's own start counts as bound too, unless the potential's way in to it has a hump that would hinder it. A lower start behind such a hump is noted, or listed as a reaction if it binds by over 1.8 eV. Each search's energies count from the lowest, in DFT, of a few forms of the layer alone, among them any lower one that it had itself made. These reactions were searched, unless a note says otherwise: the sort that is fastest on the clean face and up to two others, at the roomiest places that the layer leaves, and the likeliest of a few sorts of attack on the inhibitor. For each, the precursor was lowered into the layer from up to 32 starts, held with its bonds half made, and annealed. The lowest structures were climbed to saddles, or scanned along those bonds. Where the top was low, the precursor was also drawn back out by stages, to look for a higher point on its way in. DFT then converged the best path's top and its products, but didn't follow the path between them. A saddle has a negative curvature in DFT along the reacting bonds, and may have soft unstable motions besides. Where none was reached, the top is a structure that springs held, without the springs' energy, which can lie above or below the true saddle. Where the way in has a top too, the values are for the one whose free energy at 500 K is estimated to be higher, and each rate takes whichever is higher by its own method and temperature. A second learned potential also annealed some of the best structures, and its structure is used where DFT found that clearly lower. A lower pose or path, or another reaction altogether, may exist.", "states": "All of these are r²SCAN+rVV10's, unless a key names another method. An atom's number is its place in the cell, and a bonded neighbour is any atom within about 1.3 times the sum of the covalent radii, which at a saddle can be a mere contact. Energies count from the surface before the step, with any arriving gas far away. A slab's gap and edges are those of the whole thin slab at its k-points, surface states and underside included, so they aren't the material's own. The dipole is the whole cell's, and is positive where its positive end is on top. The room above a site is the mean distance to the inhibitors' nearest heavy atom from points 1.5, 3 and 4.5 Å above it, each counted up to 6 Å. Positions are those of the precursor and the atoms that hold it, with the vacuum along +z.", "rates": "Rates are by transition-state theory, from each named method's energies on r²SCAN+rVV10's structures, with a value for each temperature. The spread is the range of the methods' logarithms. rev-vdW-DF2 and optB88-vdW are close kin, so their agreement shows little. Gases are ideal, with their translation, rigid rotation, symmetry number and spin. Calculated vibrations are r²SCAN+rVV10's harmonic ones, of the whole molecule and of the surface's light atoms that it engages. A small imaginary one counts as real, and any under 50 cm⁻¹ is raised to that. Vibrations from the clean face are r²SCAN+rVV10's harmonic ones for the same sort of state without the inhibitor, so they leave out any entropy that crowding takes. Estimated vibrations come from a rule of ours, which turns a gas's rigid motions into soft vibrations and is fitted to calculated ones, so their prefactors are only typical ones. On 919 calculated states, most of them outside that fit, it misses the free energy's thermal part by 12% on average (about 13-fold in a rate at 280 °C), and by far more with bulky ligands, so it's shifted to match a like calculated state where there is one. Every site is taken to cover 0.2 nm², to match the calculated one, to ignore its neighbours and to trap each molecule that strikes it while it's empty. Desorption follows from that by detailed balance. “At once” marks a constant over kT/h, about 10¹³ s⁻¹, where this theory fails and no spread is given. A reaction's rate is how fast an unreacted site is converted for good, if that were its only reaction. A product can fall back until its by-product leaves, or until a further step uses it up, which is assumed to take a second. Only the time that a site spends unreacted is counted, so a rate can exceed that step's. The rate includes the wait for a molecule, so it can't exceed the collisions, and methods that all reach that limit may still differ on the barrier. Tunnelling, other conformers and a weakly bound molecule's free gliding are left out, so the spread isn't the whole error. These are single steps on an ideal face, and not rates of growth."}, "known_errors": ["This method's transition states missed our check against measurements: r²SCAN+rVV10 put 18 of 19, mostly of small molecules on silicon and metals, lower against the gas than experiments do, and was off by 0.38 eV on average (76% of their mean size, or 3.7 decades in a rate at 250 °C), and rev-vdW-DF2 by 0.30 eV (59%). A second check judged r²SCAN+rVV10's mean errors by pass marks that we fixed beforehand. Its measurements are mostly of small molecules, and its desorptions mostly of weakly bound ones, near 200 K. The 55 free-energy barriers to desorption from metals were 22% off, mostly too high, which passes, but is no better than guessing one value for all (rev-vdW-DF2 was 30% off, mostly too low, and misses). Without Au and Ag r²SCAN+rVV10's error is 32%, which would miss. The 31 on bare oxides and graphite were 18% off, which passes (rev-vdW-DF2 was 29% off, and misses). The 20 prefactors of desorption were 1.5 decades off, mostly too high, which only just passes, but is no better than guessing one value for all. The 16 free-energy barriers to a first reaction on metals were 26% off, mostly too low, which misses (rev-vdW-DF2 was 26% off, mostly too low, and misses). The 14 free-energy barriers to a layer's decomposition on metals were 51% off, mostly too high, which misses, and is no better than guessing one value for all (rev-vdW-DF2 was 50% off, and misses). The worst was four times too high, in a perfect layer that left its fragments no free site, and 3 more layers gave no value. The 10 chances that a precursor reacts at a collision were 4.2 decades off, too high in 8, which misses, and is no better than guessing one value for all (rev-vdW-DF2 was 4.0 decades off, too high in 8, and misses). About half of those references are our estimates from the dose that saturates a face, whereas the calculation is for its best site. The 12 chances that H₂ or CH₄ reacts at a collision with a metal were 1.6 decades off, too high in 12, which passes (rev-vdW-DF2 was 1.0 decades off, too high in 10, and passes). The 43 full layers' densities were 27% off, which misses. On metals the outcome was right for 42 of 43 molecules that react on heating, and 18 of 27 that leave whole, which misses. Another 5 of its slowest cases hadn't ended. No rate was checked for a precursor of Mo, Ru or Hf, on a native oxide, or for any precursor on a layer.", "The layer is one packing in a small periodic cell, on an ideal slab, and a missing molecule repeats in every cell. A real layer has a range of gaps, and boundaries and dirt, and can spread aside to make room. A co-reactant can also change it, as by hydrolysing a silane's remaining ligands. So these numbers don't say whether a real film grows. No barrier in a layer has been checked against a measurement.", "Forty cases on layers were searched again, from another seed and with twice the effort. In r²SCAN+rVV10, 76 bound states moved by 0.06 eV on average (5% of the binding), and three were lower by 0.2 to 0.9 eV. 126 reactions' tops moved by 0.15 eV (13% of their mean distance from the gas's level): 12 were lower by 0.2 to 1.3 eV, and 14 higher by 0.2 to 1.0. So the fastest rate at 250 °C moved over a hundredfold on 17 of 75 faces. Both searches share their potentials and their rules for sites, and can miss the same path.", "Outside the rates, energies are electronic ones, extrapolated to no smearing, with no zero-point, thermal or entropy terms and no spin–orbit coupling. They hold for this slab and coverage, and the slab's size wasn't varied for this case.", "These are calculated steps on ideal slabs, and no forecast of whether or where a film grows, even where the methods agree. A rule that we built on such steps called 22 of 50 published cases of selective deposition rightly (44%), where always saying “no selectivity” gets 25.", "The Al₂O₃ slab isn't in its lowest form. The values here count from the slab as it was prepared, unless they say otherwise."], "doubts": ["This is one patch of 1.1 nm² of one glass, whose sites differ from each other and from other patches'."], "on_the_full_layer": {"the_layer_alone": {"room_above_the_roomiest_site_Å": 3.3, "gap_eV": {"r²SCAN+rVV10": 4.08, "HSE06-D3(BJ)": 4.98}, "band_edges_from_the_vacuum_eV": {"r²SCAN+rVV10": {"highest_filled": -6.45, "lowest_empty": -2.37}, "HSE06-D3(BJ)": {"highest_filled": -7.12, "lowest_empty": -2.15}}, "dipole_e_Å": -0.4}, "binding": {"doubts": ["Some of these results are doubtful; see the notes after them."], "value": {"quantity": "adsorption energy of the whole precursor, which is negative where it binds", "eV": {"r²SCAN+rVV10": -1.27, "HSE06-D3(BJ)": -1.39, "optB88-vdW": -1.2, "rev-vdW-DF2": -0.89, "ωB97M-V": -1.65, "r²SCAN+rVV10 in VASP": -1.3}, "agreement": "The slab's 5 methods with dispersion agree on the sign, and span 0.76 eV, or 60% of r²SCAN+rVV10's value."}, "held_by": "bonding of its Hf to the face's O and hydrogen bonding of its Cl to the face's H", "shortest_distances_Å": {"its Cl to the face's H": 2.54, "its Hf to the face's O": 2.31}, "height_of_its_Hf_above_the_undisturbed_layer's_highest_heavy_atom_Å": -2.6, "bader_charge_of_the_bound_molecule_e": -0.1, "changes_among_the_surface's_own_bonds": "O79–H106 formed, and O69–H106 parted", "notes_on_the_results": {"doubts": ["A proton of the surface has already moved in the bound state, from which no path was searched, so a barrier from it is an upper limit, and a rate that waits on it a lower one.", "A second and harder search, whose own runs aren't listed, proposed the bound precursor."]}}, "reactions": [{"sort": "exchange of its Cl with the face's O–H", "equation": "O–H* + HfCl₄ → O–HfCl₃* + HCl"}, {"sort": "an attack across the Si–O bond that anchors the inhibitor", "equation": "O–[C₃H₉Si]* + HfCl₄ → O–HfCl₃* + [C₃H₉Si]Cl"}], "not_searched": ["The clean face's reaction HfCl₄ → HfCl₃* + Cl* wasn't searched here."], "rates": {"celsius": [150, 250, 350], "gas_pressure_Pa": 10, "log10_collisions_with_a_site_per_second": [4.2, 4.1, 4.1], "the_whole_molecule": {"vibrations": "estimated", "entropy_of_adsorption_J_per_mol_K_at_250_C_and_1_bar": -205, "desorption": {"log10_prefactor_per_second_at_250_C": 18.6, "arrhenius_activation_energy_eV_at_250_C": {"r²SCAN+rVV10": 1.27, "rev-vdW-DF2": 0.88, "optB88-vdW": 1.2, "HSE06-D3(BJ)": 1.39, "ωB97M-V": 1.65}, "log10_rate_constant_per_second": {"r²SCAN+rVV10": [3.5, 6.4, 8.4], "rev-vdW-DF2": [8.1, 10.1, 11.4], "optB88-vdW": [4.3, 7.0, 8.9], "HSE06-D3(BJ)": [2.0, 5.2, 7.4], "ωB97M-V": [-1.1, 2.7, 5.2], "spread": [9.2, 7.4, 6.2]}}, "log10_share_of_sites_taken_if_it_did_not_react": {"r²SCAN+rVV10": [-0.1, -2.3, -4.3], "rev-vdW-DF2": [-3.9, -6.0, -7.4], "optB88-vdW": [-0.4, -2.9, -4.8], "HSE06-D3(BJ)": [0.0, -1.1, -3.3], "ωB97M-V": [0.0, 0.0, -1.2], "spread": [3.9, 6.0, 6.2]}}, "reactions": [{"equation": "O–H* + HfCl₄ → O–HfCl₃* + HCl"}, {"equation": "O–[C₃H₉Si]* + HfCl₄ → O–HfCl₃* + [C₃H₉Si]Cl, where the inhibitor's group is in square brackets", "vibrations": "estimated", "over_its_transition_state_from_the_bound_molecule": {"log10_prefactor_per_second_at_250_C": 13.1, "log10_rate_constant_per_second": {"r²SCAN+rVV10": [-1.8, 1.1, 3.0], "rev-vdW-DF2": [-0.3, 2.2, 4.0], "optB88-vdW": [-0.8, 1.8, 3.6], "HSE06-D3(BJ)": [-2.4, 0.6, 2.6], "ωB97M-V": [-2.1, 0.8, 2.8], "spread": [2.1, 1.6, 1.4]}}, "log10_rate_per_site_per_second_if_it_were_the_only_reaction": {"r²SCAN+rVV10": [-1.8, -1.2, -1.3], "rev-vdW-DF2": [-4.2, -3.7, -3.4], "optB88-vdW": [-1.2, -1.1, -1.2], "HSE06-D3(BJ)": [-2.4, -0.6, -0.7], "ωB97M-V": [-2.1, 0.8, 1.6], "spread": [3.0, 4.5, 5.0]}}]}}, "on_the_layer_with_one_molecule_missing": {"the_layer_alone": {"room_above_the_roomiest_site_Å": 4.3, "gap_eV": {"r²SCAN+rVV10": 4.16, "HSE06-D3(BJ)": 5.06}, "band_edges_from_the_vacuum_eV": {"r²SCAN+rVV10": {"highest_filled": -6.48, "lowest_empty": -2.32}, "HSE06-D3(BJ)": {"highest_filled": -7.15, "lowest_empty": -2.1}}, "dipole_e_Å": -0.36}, "binding": {"value": {"quantity": "adsorption energy of the whole precursor, which is negative where it binds", "eV": {"r²SCAN+rVV10": -1.83, "HSE06-D3(BJ)": -2.0, "optB88-vdW": -1.89, "rev-vdW-DF2": -1.58, "ωB97M-V": -1.97, "r²SCAN+rVV10 in VASP": -1.86}, "agreement": "The slab's 5 methods with dispersion agree on the sign, and span 0.42 eV, or 23% of r²SCAN+rVV10's value."}, "held_by": "bonding of its Hf to the face's O and hydrogen bonding of its Cl to the face's H", "shortest_distances_Å": {"its Cl to the face's H": 2.12, "its Hf to the face's O": 2.18}, "height_of_its_Hf_above_the_undisturbed_layer's_highest_heavy_atom_Å": -1.3, "bader_charge_of_the_bound_molecule_e": -0.06}, "reactions": [{"sort": "exchange of its Cl with the face's O–H", "equation": "O–H* + HfCl₄ → O–HfCl₃* + HCl"}, {"sort": "an attack across the Si–O bond that anchors the inhibitor", "equation": "O–[C₃H₉Si]* + HfCl₄ → O–HfCl₃* + [C₃H₉Si]Cl"}], "not_searched": ["The clean face's reaction HfCl₄ → HfCl₃* + Cl* wasn't searched here."], "rates": {"celsius": [150, 250, 350], "gas_pressure_Pa": 10, "log10_collisions_with_a_site_per_second": [4.2, 4.1, 4.1], "the_whole_molecule": {"vibrations": "estimated", "entropy_of_adsorption_J_per_mol_K_at_250_C_and_1_bar": -201, "desorption": {"log10_prefactor_per_second_at_250_C": 18.4, "arrhenius_activation_energy_eV_at_250_C": {"r²SCAN+rVV10": 1.83, "rev-vdW-DF2": 1.57, "optB88-vdW": 1.89, "HSE06-D3(BJ)": 2.0, "ωB97M-V": 1.96}, "log10_rate_constant_per_second": {"r²SCAN+rVV10": [-3.4, 0.8, 3.6], "rev-vdW-DF2": [-0.4, 3.2, 5.6], "optB88-vdW": [-4.1, 0.2, 3.1], "HSE06-D3(BJ)": [-5.4, -0.9, 2.2], "ωB97M-V": [-5.0, -0.5, 2.5], "spread": [5.0, 4.1, 3.4]}}, "log10_share_of_sites_taken_if_it_did_not_react": {"r²SCAN+rVV10": [0.0, 0.0, -0.1], "rev-vdW-DF2": [0.0, -0.1, -1.6], "optB88-vdW": [0.0, 0.0, 0.0], "HSE06-D3(BJ)": [0.0, 0.0, 0.0], "ωB97M-V": [0.0, 0.0, 0.0], "spread": [0.0, 0.1, 1.6]}}, "reactions": [{"equation": "O–H* + HfCl₄ → O–HfCl₃* + HCl"}, {"equation": "O–[C₃H₉Si]* + HfCl₄ → O–HfCl₃* + [C₃H₉Si]Cl, where the inhibitor's group is in square brackets", "vibrations": "estimated", "over_its_transition_state_from_the_bound_molecule": {"log10_prefactor_per_second_at_250_C": 13.1, "log10_rate_constant_per_second": {"r²SCAN+rVV10": [-8.6, -4.4, -1.6], "rev-vdW-DF2": [-7.6, -3.6, -0.9], "optB88-vdW": [-8.3, -4.2, -1.4], "HSE06-D3(BJ)": [-9.5, -5.2, -2.2], "ωB97M-V": [-7.3, -3.4, -0.7], "spread": [2.2, 1.8, 1.5]}}, "log10_rate_per_site_per_second_if_it_were_the_only_reaction": {"r²SCAN+rVV10": [-8.6, -4.4, -1.7], "rev-vdW-DF2": [-7.6, -3.7, -2.5], "optB88-vdW": [-8.3, -4.2, -1.5], "HSE06-D3(BJ)": [-9.5, -5.2, -2.2], "ωB97M-V": [-7.3, -3.4, -0.7], "spread": [2.2, 1.8, 1.8]}}]}}, "run_times": ["annealing of the layer with the learned potential PET-MAD and D3(BJ), 2 runs (135 to 147 atoms): 353 to 649 s each on 16 vCPUs (AMD EPYC, Intel Xeon).", "search for the precursor's poses on the layer with the learned potential PET-MAD and D3(BJ), 2 runs (140 to 152 atoms): 688 to 725 s each on 16 vCPUs (Intel Xeon).", "search for the precursor's reaction in the layer with the learned potential PET-MAD and D3(BJ), 4 runs (140 to 152 atoms): 2,057 to 3,670 s each on 16 vCPUs (AMD EPYC, Intel Xeon).", "r²SCAN+rVV10 relaxation of a molecule in our DFT code, with the learned potential PET-MAD choosing the steps, 4 runs (2 to 14 atoms): 15 to 35 s each on 8 vCPUs (AMD EPYC).", "r²SCAN+rVV10 single point of a molecule in our DFT code, with a search for lower electronic states, 4 runs (2 to 14 atoms): 16 to 42 s each on 8 vCPUs (AMD EPYC).", "r²SCAN+rVV10 relaxation in our DFT code, with the learned potential PET-MAD choosing the steps, 21 runs (126 to 152 atoms): 26 to 181 s each on 16 vCPUs (AMD EPYC, Intel Xeon).", "anneals by molecular dynamics, and relaxations with a learned potential, and not DFT, 6 runs (140 to 152 atoms): 115 to 157 s each on one shared H100.", "r²SCAN+rVV10 single point in our DFT code, with a search for lower electronic states, 18 runs (126 to 152 atoms): 49 to 233 s each on 16 vCPUs (AMD EPYC, Intel Xeon).", "r²SCAN+rVV10 search for a saddle in our DFT code, with the learned potential PET-MAD choosing the steps, 6 runs (140 to 152 atoms): 45 to 119 s each on 16 vCPUs (AMD EPYC, Intel Xeon).", "rev-vdW-DF2 single point in our DFT code, with a search for lower electronic states, 4 runs (135 to 152 atoms): 42 to 54 s each on 16 vCPUs (AMD EPYC).", "optB88-vdW single point in our DFT code, with a search for lower electronic states, 4 runs (135 to 152 atoms): 41 to 85 s each on 16 vCPUs (AMD EPYC).", "HSE06-D3(BJ) single point in our DFT code, with a search for lower electronic states (147 atoms): 14 s on one H100.", "ωB97M-V single point in our DFT code, with a search for lower electronic states, 2 runs (135 to 147 atoms): 22 to 24 s each on one H200.", "rev-vdW-DF2 single point of a molecule in our DFT code, with a search for lower electronic states, 4 runs (2 to 14 atoms): 15 to 37 s each on 8 vCPUs (AMD EPYC, Intel Xeon).", "optB88-vdW single point of a molecule in our DFT code, with a search for lower electronic states, 4 runs (2 to 14 atoms): 11 to 41 s each on 8 vCPUs (AMD EPYC, Intel Xeon).", "HSE06-D3(BJ) single point of a molecule in our DFT code, with a search for lower electronic states, 4 runs (2 to 14 atoms): 14 to 77 s each on 8 vCPUs (AMD EPYC, Intel Xeon).", "ωB97M-V single point of a molecule in our DFT code, with a search for lower electronic states, 4 runs (2 to 14 atoms): 35 to 152 s each on 8 vCPUs (AMD EPYC, Intel Xeon).", "rev-vdW-DF2 single points on 7 structures in our DFT code, with a search for lower electronic states, 2 runs (140 to 152 atoms): 316 to 408 s each on 16 vCPUs (AMD EPYC).", "optB88-vdW single points on 7 structures in our DFT code, with a search for lower electronic states, 2 runs (140 to 152 atoms): 411 to 415 s each on 16 vCPUs (AMD EPYC).", "HSE06-D3(BJ) single points on 7 structures in our DFT code, with a search for lower electronic states, 2 runs (140 to 152 atoms): 97 to 111 s each on one H200.", "ωB97M-V single points on 7 structures in our DFT code, with a search for lower electronic states, 2 runs (140 to 152 atoms): 200 to 229 s each on one H200.", "r²SCAN+rVV10 force constants by finite differences in our DFT code, 4 runs (135 to 152 atoms): 233 to 598 s each on 16 vCPUs (AMD EPYC, Intel Xeon).", "r²SCAN+rVV10 force constants by finite differences in our DFT code (5 atoms): 127 s on 8 vCPUs (AMD EPYC).", "HSE06-D3(BJ) single point in our DFT code, with a search for lower electronic states (135 atoms): 14 s on one H200.", "HSE06-D3(BJ) single point in our DFT code, with a search for lower electronic states, 2 runs (152 atoms): 272 to 636 s each on 16 vCPUs (AMD EPYC, Intel Xeon).", "ωB97M-V single point in our DFT code, with a search for lower electronic states, 2 runs (152 atoms): 525 to 934 s each on 16 vCPUs (AMD EPYC, Intel Xeon)."]}